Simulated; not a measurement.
{"formula": "Te2O5", "space_group": "P2_1", "property": "point defect", "of": {"defect": "O vacancy", "site": ["O", "2a", 0.1676, 0.5798, 0.7932]}, "method": {"name": "r²SCAN supercell at one k-point, searched from several starting structures in PBEsol, corrected for its size, and set against HSE06's band edges", "program": "VASP 6.6.1, with our DFT code for the band edges and the permittivity, and pydefect 0.10.1 for the correction", "known_error": "Seven anion vacancies' levels were 0.6 eV from measured ones on average; formation energies were 0.5 eV off for Schottky and Frenkel pairs, nearly all in halides, and a like calculation of neutral oxygen vacancies was 0.8 eV off."}, "notes": ["The remaining notes are on the crystal's structure and ground state.", "The gap in r²SCAN is typically 20 to 30% too narrow, by our tests."], "caution": "Some of these results are doubtful; see the notes after them.", "values": {"host_band_gap_eV": 3.17, "stable_charges": [2, 0, -1, -2], "further_charges_may_be_stable": true, "transition_levels": [{"charges": "+2/0", "above_valence_band_eV": 1.32, "below_conduction_band_eV": 1.84}, {"charges": "0/-1", "above_valence_band_eV": 2.41, "below_conduction_band_eV": 0.75}, {"charges": "-1/-2", "above_valence_band_eV": 3.15, "below_conduction_band_eV": 0.02}], "formation_energy_with_fermi_level_at_valence_band_top_eV": {"+2": -0.89, "+1": 0.57, "0": 1.75, "-1": 4.16, "-2": 7.31}, "formation_energy_with_fermi_level_in_mid_gap_eV": 1.75, "growth_for_these_energies": {"chemical_potentials_from_elements_at_0_K_eV": {"O": -0.6}, "in_equilibrium_with": ["solid Te₄O₉ from the Materials Project"]}, "unpaired_electrons": {"+2": 0, "0": 0, "-1": 1, "-2": 0}, "capture_of_a_carrier": {"charge_before": 2, "captures": "electron", "zero_phonon_line_eV": 1.71, "relaxation_energy_eV": 0.86, "mean_phonon_energy_meV": 44, "huang_rhys_factor": null, "classical_barrier_to_nonradiative_capture_eV": 0.21, "emission_peak_if_radiative_eV": 0.85, "emission_width_at_300_K_eV": 0.55}}, "structure": {"cell": {"a": 5.411, "b": 4.73, "c": 8.029, "beta": 103.83}, "sites": [["Te", "2a", 0.1378, 0, 0.3785], ["Te", "2a", 0.2562, 0.3866, 0.0106], ["O", "2a", 0.0336, 0.6477, 0.0966], ["O", "2a", 0.1223, 0.3467, 0.4885], ["O", "2a", 0.1676, 0.5798, 0.7932], ["O", "2a", 0.333, 0.2078, 0.2238], ["O", "2a", 0.4692, 0.1464, 0.9085]], "relaxed_in": "r²SCAN", "starting_structure": "a measured one from the Crystallography Open Database"}, "ground_state": {"method": "r²SCAN", "program": "our DFT code", "energy_above_hull_meV_per_atom": 0, "magnetic_order": "none"}, "notes_on_the_results": {"notes": ["Charges from +2 to −2 were calculated, in a supercell of 56 atoms whose images lie 9.5 Å apart. There, at one mean-value k-point, away from Γ, VASP relaxed 17 defect structures with PBEsol, and then, with r²SCAN, the best at each charge that the defect held. A relaxation stops, often at its first step in the second functional, once it is predicted to gain under 4 meV more in the first or 8 meV in the second, and that gain is counted. One that runs out of steps may have up to 50 meV left. The size correction (after Kumagai and Oba) uses a static permittivity of 8.6 to 18.9 by axis. Of three sites it is on the one that is lowest at a charge of 0, by 0.42 and 0.62 eV in PBEsol. Its other charges were started only there, and on another site its levels may differ. Of the five sites that O has, only three were calculated.", "Aligned by the mean electrostatic potential, HSE06's valence-band top lies 0.56 eV below r²SCAN's, and its conduction-band bottom 0.25 eV above r²SCAN's, whose gap is 2.36 eV with the supercell's settings. These values leave out spin–orbit coupling, which hardly changes the ground state's gap. Unless it is said below, a deep level stays put while those edges move, so its depth changes by that edge's shift.", "The level (+2/0) takes more than one electron at once (negative U), and there the charge +1 lies 0.14 eV higher.", "At a charge of 0, its 2 nearest Te (at first 1.92 Å away) move about 0.1 Å inwards. At a charge of −1, with one unpaired electron and 48% of the atoms' spin on one Te, its 2 nearest Te (at first 1.92 Å away) move about 0.05 Å inwards. At a charge of +2, its 2 nearest Te (at first 1.92 Å away) move by 0.3 to 0.7 Å outwards. At a charge of −2, its 2 nearest Te (at first 1.92 Å away) move about 0.1 Å inwards.", "By these energies the crystal can't form from O₂ at 1000 K and 1 bar (−1.10 eV for O), so the growth that needs the least of that gas is taken, whether or not it is the best.", "At a charge of +2 the defect can capture an electron from the conduction-band bottom, which frees 1.71 eV. The atoms then move, by 6.1 amu^½ Å in mass-weighted distance, and give 0.86 eV to phonons, so the emission peaks at 0.85 eV. Of that relaxation, 0.22 eV is the correction for the cell's size, mostly for the ions' polarisation beyond it. The motion and its forces are only those within the cell. By the forces that set off that motion, the phonons' mean energy is 44 meV, and so the Huang–Rhys factor is 20. That makes the band 0.46 eV wide at half its height in the cold, and 0.55 eV at 300 K. The two states' parabolas cross 0.21 eV up, which is the classical barrier to capture without light. Any error in HSE06's gap passes into these energies. This capture is at the level (+2/+1), 1.46 eV above the valence-band top and 1.71 eV below the conduction-band bottom. That isn't among the levels above, since the state at a charge of +1 misses being stable by 0.14 eV where it comes nearest. In that state, with one unpaired electron and 67% of the atoms' spin on one Te and three O, its 2 nearest Te (at first 1.92 Å away) move by up to 0.5 Å outwards. Stiff modes rule the phonons' mean energy, and far softer ones the atoms' motion, so that Huang–Rhys factor can't be trusted. In our tests in GaN, this method's emission peaks were 0.15 to 0.9 eV too low.", "That near the conduction-band bottom, and at so high a charge, (−1/−2) may not lie in the gap at all, given the error of the correction for the cell's size.", "A separate search, for the crystal's doping limits or its neutral vacancies, which our DFT code relaxed from a learned potential's guesses, found this defect lower, with a formation energy at the valence-band top of −1.98 eV at a charge of +2, 0.47 eV at 0, 6.56 eV at −2 and 12.24 eV at −4, though perhaps on another site. So a stable charge or a level may be missing or wrong here.", "With the Fermi level less than 0.45 eV above the valence-band top its energy is below zero, so it would form until it had pushed the Fermi level back.", "The level (−1/−2) lies inside r²SCAN's own conduction band, and would leave the gap if it moved with that edge to HSE06's. HSE06 often makes so wide a gap too narrow, by a few tenths of an eV or, in the widest, by over 2 eV, so levels may lie further from one edge or both than is given, and one just inside the true gap may be missed. The edges' error also passes into the formation energies of charged states, and of those with a shallow or localised carrier."]}, "run_times": {"this_property": ["Our DFT code, r²SCAN single point (14 atoms, 48 k-points): 6 s on 4 vCPUs (AMD EPYC).", "Our DFT code, HSE06 single point with band energies (14 atoms, 48 k-points, bands at 2 k-points): 53 s on 16 vCPUs (AMD EPYC).", "Our DFT code, r²SCAN single point with band energies (14 atoms, 90 k-points, bands at 4 k-points): 9 s on 4 vCPUs (AMD EPYC).", "Our DFT code, r²SCAN DFPT Γ-point phonons, permittivity and Born charges with their ground state (14 atoms, 80 k-points, 80-point k-mesh for the density and further k-points of its own for the field's response): 26 s on 16 vCPUs (AMD EPYC).", "pydefect, finite-size charge corrections, 18 runs: 2 s each on 4 vCPUs (AMD EPYC), summing to 36 s.", "Its runs, timed or not, include those on the perfect crystal, and any on an element, but not those behind its hull of competing phases."]}}